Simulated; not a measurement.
{"formula": "InSbSe2", "space_group": "R-3m", "property": "Seebeck coefficient against doping and temperature", "of": {"carriers": "holes"}, "method": {"name": "Boltzmann equation at a constant relaxation time, on HSE06's bands with spin–orbit coupling, as our own script fitted them to its levels and r²SCAN's", "program": "The DFT code and BoltzTraP2 26.3.1", "known_error": "In our tests on five undoped semimetals at 300 K, it had the wrong sign in two, and missed the measured coefficients by 8 to 79 μV/K, while it gave another, Fe₂VAl, a false gap of about 1 eV. In later tests with the DFT code on ScAs and WSi₂, whose bands overlap by over 1 eV, it had the right signs, and missed their small coefficients by up to 7 μV/K. Our only test on a doped crystal whose bands overlap by over 0.1 eV in r²SCAN was Cu₃SbSe₄, which is really a semiconductor, and there it missed measured coefficients by up to 370 μV/K."}, "notes": ["BoltzTraP2 interpolated the bands from 732 k-points that symmetry leaves distinct, and misses further points near the edges by about 1 meV.", "Each mass is that of one parabolic band with as many holes and the same conductivity or Seebeck coefficient. Those are of the holes alone, and count the undoped crystal's own among them.", "The values without an axis are for grains of all orientations side by side.", "While one sign of carrier conducts, the coefficient depends on how the relaxation time changes with energy, and not on its length. The second set of values has scattering in proportion to the density of states, which in doped crystals missed measurements by more, nearly always falling short, and sometimes had the wrong sign. Among undoped semimetals it had the measured sign in CoSi, NbP, NbAs, TaAs and ScAs, but on r²SCAN's bands not in Fe₂VAl.", "Doping only moves the Fermi level in the static crystal's bands, which is crude at 10²¹ per cm³. Phonon drag and polarons are left out, and whether the crystal can be so doped or so heated isn't calculated."], "caution": "Some of these results are doubtful; see the notes after them.", "values": {"net_doping_per_cm3": [1e+18, 1e+19, 1e+20, 1e+21], "seebeck_coefficient_microvolt_per_K": {"300 K": [-1, 13, 77, 38], "600 K": [22, 33, 107, 69], "900 K": [30, 36, 93, 94]}, "seebeck_coefficient_with_scattering_by_density_of_states_microvolt_per_K": {"300 K": [29, 32, -7, 14], "600 K": [20, 20, 14, 21], "900 K": [15, 16, 19, 26]}, "seebeck_coefficient_by_axis_microvolt_per_K": {"a": {"300 K": [-19, -4, 76, 39], "600 K": [4, 15, 96, 71], "900 K": [15, 22, 79, 95]}, "c": {"300 K": [47, 56, 80, 36], "600 K": [66, 77, 126, 67], "900 K": [62, 69, 119, 92]}}, "conductivity_over_relaxation_time_1e18_per_ohm_m_s": {"300 K": [14, 14, 30, 180], "600 K": [23, 23, 32, 170], "900 K": [37, 37, 43, 160]}, "conductivity_over_relaxation_time_by_axis_1e18_per_ohm_m_s": {"a": {"300 K": [15, 15, 29, 170], "600 K": [24, 25, 32, 160], "900 K": [38, 38, 43, 160]}, "c": {"300 K": [12, 13, 31, 200], "600 K": [20, 21, 33, 190], "900 K": [34, 35, 42, 180]}}, "undoped_seebeck_coefficient_microvolt_per_K": {"300 K": -3, "600 K": 20, "900 K": 29}, "undoped_seebeck_coefficient_with_scattering_by_density_of_states_microvolt_per_K": {"300 K": 28, "600 K": 19, "900 K": 15}, "undoped_seebeck_coefficient_by_axis_microvolt_per_K": {"a": {"300 K": -21, "600 K": 3, "900 K": 14}, "c": {"300 K": 46, "600 K": 65, "900 K": 61}}, "undoped_conductivity_over_relaxation_time_1e18_per_ohm_m_s": {"300 K": 14, "600 K": 23, "900 K": 37}, "undoped_conductivity_over_relaxation_time_by_axis_1e18_per_ohm_m_s": {"a": {"300 K": 16, "600 K": 24, "900 K": 38}, "c": {"300 K": 12, "600 K": 20, "900 K": 34}}, "undoped_carriers_of_each_sign_per_cm3": {"300 K": 2.2e+19, "600 K": 4.5e+19, "900 K": 8.9e+19}, "fermi_level_below_the_valence_band_top_eV": {"300 K": [0.12, 0.13, 0.23, 0.46], "600 K": [0.13, 0.14, 0.2, 0.45], "900 K": [0.13, 0.13, 0.18, 0.43]}, "conductivity_mass_in_electron_masses": {"300 K": [0.07, 0.072, 0.097, 0.16], "600 K": [0.093, 0.094, 0.11, 0.16], "900 K": [0.12, 0.12, 0.13, 0.17]}, "seebeck_mass_in_electron_masses": {"300 K": [0.27, 0.3, 0.61, 1.3], "600 K": [0.51, 0.52, 0.7, 1.2], "900 K": [0.75, 0.76, 0.84, 1.1]}, "highest_power_factor_over_relaxation_time_1e10_W_per_m_K2_s": {"300 K": 28, "600 K": 90, "900 K": 150}, "doping_at_that_power_factor_per_cm3": {"300 K": 7e+20, "600 K": 6e+20, "900 K": 8e+20}, "seebeck_coefficient_at_that_power_factor_microvolt_per_K": {"300 K": 46, "600 K": 87, "900 K": 106}, "with_a_coefficient_of_at_least_100_microvolt_per_K": {"highest_power_factor_over_relaxation_time_1e10_W_per_m_K2_s": {"600 K": 86}, "doping_at_that_power_factor_per_cm3": {"600 K": 4e+20}, "seebeck_coefficient_at_that_power_factor_microvolt_per_K": {"600 K": 100}}, "overlap_of_these_bands_eV": 0.14}, "structure": {"cell": {"a": 4.182, "c": 21.112}, "sites": [["In", "3a", 0, 0, 0], ["Sb", "3b", 0, 0, 0.5], ["Se", "6c", 0, 0, 0.2445]], "relaxed_in": "r²SCAN+rVV10", "starting_structure": "a calculated one from the Alexandria database"}, "ground_state": {"method": "r²SCAN+rVV10", "program": "dft", "energy_above_hull_meV_per_atom": 162, "magnetic_order": "none"}, "notes_on_the_results": {"notes": ["The bands are r²SCAN's, corrected by a fit to HSE06's own levels at 55 k-points. Near the edges the fit misses a point that is left out of it by about 2 meV, on average.", "The bands have an overlap of 0.14 eV, against an overlap of 0.16 eV in r²SCAN with spin–orbit coupling. A narrow gap or an overlap can change much with the method, and these results with it.", "Within 0.3 eV of their top, the valence bands have maxima at a point near k = (0.18, 0, 1.12) (6 valleys), at a point near k = (0.21, 0.21, 0) (6 valleys, 0.13 eV lower) and at a point near k = (0.06, 0.46, 0.93) (6 valleys, 0.22 eV lower). Here k is in the reciprocal axes of the conventional cell. Valleys with a barrier of under 15 meV between them count as one.", "If the real crystal has a gap, even HSE06 may leave it too narrow or closed, since the structure was relaxed without one, which can move the bonds that set it.", "The undoped crystal's own electrons and holes change the coefficient by 10 μV/K or more up to 10¹⁹ per cm³ at 300 K, up to 10²⁰ at 600 K and up to 10²⁰ at 900 K, and the second set's often at heavier doping and lower temperature too. Those values, of which some even have their sign reversed, hang on the overlap, and on giving electrons and holes the same relaxation time.", "The undoped values hang on the overlap, and the coefficient above all on the assumption that electrons and holes have the same relaxation time. At 300 K the two sets disagree even in its sign, so the bands alone don't settle it.", "The highest power factor is sought among the dopings of 10¹⁷ to 10²¹ per cm³ that give the coefficient the carriers' own sign, and leave the Fermi level within 0.5 eV of the overlap. At 300 and 600 K its coefficient is under 100 μV/K in size, so the carriers' own conduction of heat would leave a poor thermoelectric."]}, "run_times": {"this_property": ["r²SCAN single point, 3 runs (4 atoms): from 2 s (108 k-points) to 10 s (2,048 k-points) on 4 vCPUs, summing to 16 s.", "r²SCAN single point with band energies, 3 runs (4 atoms, 500 k-points): from 7 s (bands at 213 k-points) to 9 s (bands at 33 k-points) on 4 vCPUs (AMD EPYC), summing to 25 s.", "r²SCAN single point with band energies (4 atoms, 500 k-points, bands at 666 k-points): 7 s on 16 vCPUs (AMD EPYC).", "r²SCAN+SOC single point with band energies, 7 runs (4 atoms, 500 k-points): from 7 s (bands at 48 k-points) to 18 s (bands at 206 k-points) on 16 vCPUs (AMD EPYC), summing to 85 s.", "r²SCAN+SOC single point with band energies (4 atoms, 500 k-points, bands at 10 k-points): 18 s on 4 vCPUs (AMD EPYC).", "Gaussian-process model of a hybrid's correction to the bands, 3 runs: 2 s each on 4 vCPUs (Intel Xeon), summing to 6 s.", "HSE06+SOC single point with band energies, 2 runs (4 atoms, 64 k-points, light settings): 40 s (bands at 20 k-points) and 60 s (bands at 25 k-points) on 16 vCPUs (AMD EPYC).", "BoltzTraP2, band interpolation and Boltzmann transport (4 atoms, 4 bands, 732 irreducible k-points): 27 s on 4 vCPUs (Intel Xeon).", "BoltzTraP2, band interpolation and search for valleys (4 atoms, 4 bands, 732 irreducible k-points): 26 s on 4 vCPUs (Intel Xeon).", "Together these used 59 vCPU-minutes."]}}